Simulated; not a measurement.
{"formula": "HgCdSe2", "space_group": "Pmn2_1", "property": "refractive index and optical absorption", "method": {"name": "r²SCAN+rVV10 by independent particles, moved to HSE06's gap, without excitons, local fields, phonons or spin–orbit coupling", "program": "dft", "known_error": "In our tests on 54 crystals with direct gaps over 1.2 eV, it missed the refractive index measured below the gap by 3% on average, while Abbe numbers were about a quarter too high, and absorption near the edge was often only half the measured."}, "notes": ["The remaining notes are on the crystal's structure and ground state.", "The ground state's two gaps alone don't show whether spin–orbit coupling has inverted the bands."], "caution": "Some of these results are doubtful; see the notes after them.", "values": {"refractive_index_at_long_wavelengths": 2.88, "electronic_permittivity": 8.31, "refractive_index_at_589_nm": 2.8, "refractive_index_at_589_nm_by_polarisation": {"along a": 2.8, "along b": 2.78, "along c": 2.82}, "birefringence_at_long_wavelengths": 0.068, "birefringence_at_589_nm": 0.034, "abbe_number": null, "onset_of_direct_absorption_at_1_per_μm_eV": 0.69, "onset_above_band_gap_eV": 0.05, "onset_of_direct_absorption_at_10_per_μm_eV": 2.18, "direct_absorption_at_589_nm_per_μm": 9.5, "efficiency_of_an_ideal_solar_cell_0.5_μm_thick_by_direct_absorption_percent": 20.3}, "structure": {"cell": {"a": 4.334, "b": 7.478, "c": 7.086}, "sites": [["Hg", "2a", 0, 0.085, 0], ["Cd", "2a", 0, 0.4171, 0.4987], ["Se", "2a", 0, 0.0841, 0.6236], ["Se", "2a", 0, 0.4206, 0.1254]], "relaxed_in": "r²SCAN+rVV10", "starting_structure": "a calculated one from the Alexandria database"}, "ground_state": {"method": "r²SCAN+rVV10", "program": "dft", "energy_above_hull_meV_per_atom": 18, "magnetic_order": "none"}, "notes_on_the_results": {"notes": ["Every transition is moved up by 0.49 eV, which makes the least direct gap 0.64 eV, as in HSE06. That is also its band gap.", "The transition across r²SCAN+rVV10's least direct gap, at Γ, is allowed: its Kane energy 2|p|²/m is 2.96 eV, as a mean over polarisations (8.9 along a, 0.00 along b and 0.00 along c). Another strong transition lies only 0.08 eV higher, and isn't counted.", "Some polarisation reaches 1 per μm at 0.66 eV, and at 0.78 eV all of them do, a spread of 0.12 eV. By axis, it is first reached at 0.66 eV along a, 0.70 eV along b and 0.78 eV along c.", "Up to 8 eV, the mean ε₂, smoothed, has peaks of 8.5 at 4.4 eV and 9.6 at 7.0 eV.", "Light of 589 nm lies above the direct gap, so the index there is the real part of a complex one, which we haven't tested and which can change fast with the wavelength. The mean index rises by 0.0517 from 656 to 486 nm, for an Abbe number of 34.8, which doesn't count, since the crystal absorbs at or near those wavelengths.", "Sunlight (AM1.5G) offers 61.1 mA/cm² above the band gap of 0.64 eV, of which a film 500 nm thick on a mirror, with no reflection at its front, absorbs 59.3. With only the radiative loss of a perfect absorber with that gap, a film's efficiency would be 20.3%. That is as uncertain as the absorption near the edge.", "The shift exceeds the gap that it corrects, so the strength of the absorption near the edge is uncertain. If p, d or f levels of Hg form a band edge, spin–orbit coupling mixes them, which can shrink the spread between polarisations.", "Spin–orbit coupling, which is left out, narrows the least direct gap by 0.11 eV, and may move the onsets by as much.", "The onsets share the error of HSE06's gap. In our tests on 27 semiconductors to which it gave under 1 eV, HSE06 missed the measured gap by 0.2 eV on average.", "The remaining notes are on the crystal's structure and ground state.", "In r²SCAN+rVV10, a gap as narrow as this crystal's is often half the real one, or less."]}, "run_times": {"this_property": ["HSE06 single point with band energies, 2 runs (8 atoms, 72 k-points): 39 s (bands at 1 k-point) and 52 s (bands at 4 k-points) on 16 vCPUs (AMD EPYC).", "r²SCAN+rVV10 single point with independent-particle optics, 2 runs (8 atoms, 144 k-points): 37 s (1 k-point for the optics, 11 empty bands) and 23 min (42 empty bands) on 4 vCPUs (AMD EPYC).", "Together these used 2.0 vCPU-hours."]}}